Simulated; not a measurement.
{"formula": "Mo3PtCuN", "space_group": "P2_13", "property": "electric field gradients and quadrupole couplings", "method": {"name": "r²SCAN", "program": "dft", "known_error": "In our tests on 74 crystals, 83 quadrupole couplings of various elements lay typically 10% from the measured ones, and within 25% four times in five, though small ones can be far off."}, "notes": ["The gradients are for atoms at rest. Vzz is the tensor's principal value of largest size. A coupling is the size of eQVzz/h, for the isotope's tabulated quadrupole moment Q (Stone, IAEA, INDC(NDS)-0833, 2021).", "Spin–orbit coupling is left out, which can move the gradients at and beside Pt. In our tests it moved some heavy elements' by next to nothing, and Bi's in Bi₂Se₃ by over half."], "caution": "Some of these results are doubtful; see the notes after them.", "values": {"sites": {"Mo": {"Vzz_1e21_V_per_m2": 7.43, "asymmetry": 0.76, "isotope": "95Mo", "quadrupole_coupling_size_MHz": 3.95, "highest_NQR_line_MHz": 1.09}, "Pt": {"Vzz_1e21_V_per_m2": null}, "Cu": {"Vzz_1e21_V_per_m2": 1.78, "asymmetry": 0.0, "Vzz_axis": "along ⟨111⟩", "isotope": "63Cu", "quadrupole_coupling_size_MHz": 9.47, "highest_NQR_line_MHz": 4.74}, "N": {"Vzz_1e21_V_per_m2": 0.38, "asymmetry": 0.0, "isotope": "14N", "quadrupole_coupling_size_MHz": 0.188, "highest_NQR_line_MHz": 0.141}}}, "structure": {"cell": {"a": 6.758}, "sites": [["Mo", "12b", 0.0389, 0.1256, 0.8049], ["Pt", "4a", 0.5655, 0.5655, 0.5655], ["Cu", "4a", 0.1855, 0.1855, 0.1855], ["N", "4a", 0.8726, 0.8726, 0.8726]], "relaxed_in": "r²SCAN", "starting_structure": "a guess, made by putting other elements into another crystal's structure, and relaxing or resizing it with learned potentials"}, "ground_state": {"method": "r²SCAN", "program": "dft", "energy_above_hull_meV_per_atom": 0, "magnetic_order": "none"}, "notes_on_the_results": {"notes": ["In 10²¹ V/m², Vzz comes out as −1.39 (asymmetry 0.00) at Pt. That isn't given as a value, since it's what is left of large parts that cancel, on which our codes have disagreed.", "Among the atoms of Cu, Vzz lies along 4 different directions.", "By Löwdin's projections, Cu's d orbitals hold 9.64 electrons, and dxy + dx²−y² − (dxz + dyz)/2 − dz² is +0.02, with z along the axis of Vzz. These counts move charge from anions to cations, so they compare only between sites with like neighbours, and to about 0.03 electron. A positive imbalance makes Vzz more positive, but uneven p orbitals, which aren't counted, often outweigh it.", "At Mo and N, a coarser mesh of k-points may change the gradient by up to a quarter, or by 0.04 × 10²¹ V/m² where it is small."]}, "run_times": {"this_property": ["r²SCAN single point with electric field gradients, 2 runs (24 atoms): 28 s (432 k-points) and 36 s (686 k-points) on 16 vCPUs (Intel Xeon).", "r²SCAN single point (24 atoms, 432 k-points): 32 s on 16 vCPUs (Intel Xeon).", "Together these used 26 vCPU-minutes."]}}